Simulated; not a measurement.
{"formula": "Hg5TeS4", "space_group": "P3m1", "property": "pair of antisites", "of": {"defect": "Hg and Te on each other's sites", "charge": 0}, "method": {"name": "r²SCAN+rVV10 supercell, relaxed in a fixed cell", "program": "dft", "known_error": "It wasn't checked against measurement; in our tests larger cells changed it by up to 0.52 eV, and may change it by more where the two atoms aren't neighbours or leave their sites."}, "notes": ["An element's sites are numbered in the order in which the structure lists them.", "The values leave out spin–orbit coupling."], "caution": "The crystal's structure or ground state is in some doubt; see the notes after the results.", "values": {"energy_to_exchange_two_nearby_atoms_eV": null}, "structure": {"cell": {"a": 4.249, "c": 34.92}, "sites": [["Hg", "1a", 0, 0, 0], ["Hg", "1a", 0, 0, 0.1915], ["Hg", "1a", 0, 0, 0.3826], ["Hg", "1a", 0, 0, 0.5746], ["Hg", "1a", 0, 0, 0.7882], ["Hg", "1b", "1/3", "2/3", 0.0958], ["Hg", "1b", "1/3", "2/3", 0.2871], ["Hg", "1b", "1/3", "2/3", 0.4782], ["Hg", "1b", "1/3", "2/3", 0.6926], ["Hg", "1b", "1/3", "2/3", 0.9052], ["Te", "1a", 0, 0, 0.6558], ["Te", "1a", 0, 0, 0.8685], ["S", "1a", 0, 0, 0.0732], ["S", "1a", 0, 0, 0.2651], ["S", "1a", 0, 0, 0.4566], ["S", "1b", "1/3", "2/3", 0.1692], ["S", "1b", "1/3", "2/3", 0.3609], ["S", "1b", "1/3", "2/3", 0.5523], ["S", "1b", "1/3", "2/3", 0.7646], ["S", "1b", "1/3", "2/3", 0.9771]], "relaxed_in": "r²SCAN+rVV10", "starting_structure": "a calculated one from the Alexandria database"}, "ground_state": {"method": "r²SCAN+rVV10", "program": "dft", "energy_above_hull_meV_per_atom": 63, "magnetic_order": "none"}, "notes_on_the_results": {"notes": ["Its energy isn't settled. Of the 51 atoms over 5.1 Å away, it moves 2 by more than the 0.5 Å that is allowed. The largest such move is Hg's 1.12 Å, so the supercell may be too small for it, or the crystal unstable. In a supercell of 80 atoms that repeats every 8.5 Å, the calculation gave 1.53 eV for the exchange of Hg9–Te2 (6.61 Å). The swap is set against the supercell relaxed without it, which lies 0.08 eV under the undistorted crystal. A lone swap's energy in this crystal may be very different, so nothing here counts as a value. A learned potential (PET-OMat) gave DFT its first guess.", "The remaining notes are on the crystal's structure and ground state.", "The ground state's bands, in r²SCAN+rVV10, touch or overlap only slightly, and that functional can close a real gap."]}, "run_times": {"this_property": ["The learned potential PET-OMat, relaxations of a supercell with an antisite pair (80 atoms, 8 defect positions): 2.4 min on 16 vCPUs (AMD EPYC).", "r²SCAN+rVV10 relaxation in a fixed cell, 7 runs (80 atoms, 16 k-points): from 84 s (8 steps) to 11 min (27 steps) on 16 vCPUs, summing to 33 min.", "r²SCAN+rVV10 single point, 5 runs: from 40 s (20 atoms, 392 k-points) to 5.9 min (80 atoms, 98 k-points) on 16 vCPUs, summing to 20 min.", "r²SCAN+rVV10 single point (20 atoms, 64 k-points): 34 s on 4 vCPUs (Intel Xeon 6975P-C).", "Together these used 15 vCPU-hours.", "Its runs, timed or not, include those on the perfect crystal."]}}